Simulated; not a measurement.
{"film": "amorphous Ga–Zn oxide (Ga:Zn = 1:5)", "defect": "one H in an oxygen vacancy", "method": "Plane-wave PAW DFT in VASP 6.6.1, with the potentials In_d, Ga_d_GW, Zn, O and H, at 450 eV, in a periodic amorphous cell of about 72 metal atoms, made self-consistent at the one k-point (¼, ¼, ¼). Each run begins with a rough one in PBEsol, which in a charged cell gives a BRMIX warning, as it starts from neutral atoms. Every run is a single point at a structure that r²SCAN relaxed in our DFT code, in a cell that a learned potential had quenched. A defect's structure is a minimum from a search about one site. It needn't be the lowest there, nor its charge the stable one. The cell has one defect for about 100 O, and a uniform background cancels any charge. Its O are matched to the perfect film's by the least movement, which also names any vacant site, and a distance from the defect is from the nearest of that site and its H. r²SCAN and LAK are meta-GGAs, and HSE06 is a screened hybrid. A shift is a core electron's binding energy, as XPS sees it, less its element's mean in the perfect cell. An initial-state shift has no hole, and is that of the depth of r²SCAN's 1s level, for the metals too. A shift with the hole comes from the cost in total energy of taking an electron from one atom's O 1s, In 3d, Ga 2p or Zn 2p shell and out of the cell, while the valence electrons relax, without spin, and the atoms and the other core electrons are held. That cost less the 1s level's depth is set against its mean over eight O, or two atoms of that metal, drawn at random from the perfect cell, and the difference is added to the initial-state shift. A defect's cell is aligned with the perfect one on the levels of the half of the atoms that lie furthest from the defect. The atoms described are any hydroxyl's O, the nearest metal to any H on metal and, where electrons are trapped, the nearby metal or pair of metals whose spheres gain most s electrons in r²SCAN. Beside an H, those must also match the metals that hold the electrons in our DFT code. If that leaves no O or no metal, the most changed one is added, which is that within 4 Å whose 1s level the defect moves most, up or down. In, Ga and Zn count as bonded to O within 2.65, 2.35 and 2.5 Å, and to H within 2.45, 2.2 and 2.25, and H to O within 1.3.", "film's_making": "The film is modelled by 7 cubic, periodic and stoichiometric cells of 150 atoms, with no surface and no hydrogen of their own. A learned potential cooled each from a melt, at 30 K/ps from 1,900 to 700 K, at no pressure. Most compositions were cooled more slowly, but those like this one then tend to crystallise. 1 more of this film's cells was dropped for beginning to crystallise. r²SCAN relaxed the cells to zero pressure, though a cube keeps a shear stress of about 1 GPa, and aged them: it put a vacancy (neutral, and +2) or a proton at each O, or a hydride beside each metal atom, relaxed, undid that and relaxed again, and kept any form that was over 0.04 eV lower with no O–O or metal–metal bond. A wider search can still find lower ones. A sputtered or ALD film isn't made so, and its structure may differ.", "known_errors": "An initial-state shift can have the wrong sign beside a defect: in our first 450 or so defects, r²SCAN's hole added 0.4 to 1.0 eV at a hydroxyl, and took 0.3 to 1.0 eV from a metal with trapped electrons, 0.2 ± 0.1 from a hydride's metal and 0.1 ± 0.2 from an O beside a vacancy. Beside a charged defect that was alone, with no free carriers, the shifts would be roughly 0.2 eV higher for each positive charge and lower for each negative one, which can be 100% of them, and that isn't added. The few drawn atoms leave the zero of the shifts with a hole unsure by about 0.04 eV, or 8% of a shift of 0.5 eV. In five defects' cells, a cutoff of 600 eV or four k-points moved r²SCAN's shifts by at most 0.01 eV, or 2% of their mean size. Between gases, such shifts were within about 5% of those of PySCF with all electrons, though each metal had only two or three gases. No larger cell was tried, and no second code has repeated a film.", "lab_check": "Against hydroxyls' measured O 1s shifts in eight crystalline hydroxides and oxyhydroxides, r²SCAN's were 14% (0.16 eV) off on average, mostly too small, which passes our bar of 25%. LAK's and HSE06's were 12% off. In amorphous InGaZnO₄, ZnGa₂O₄ and ZnAl₂O₄, seven separations of O 1s from a metal's line, less the same in that metal's own oxide, were 92% (0.23 eV) off in r²SCAN, which misses that bar, though the sources themselves scatter by 0.1 to 0.3 eV. The shifts of metal–metal bonds in GaSe and InSe had the right sign and were 33% too small, but are too few for a test. No shift at a vacancy or a hydride was checked.", "series": "XPS shifts: single H atoms in oxygen vacancies in amorphous Ga–Zn oxide (Ga:Zn = 1:5)", "cell": {"name": "cell 7, site 113", "atoms_with_no_defect": "Ga12 Zn60 O78", "side_Å": 12.29, "film's_density_g/cm³": 5.27}, "charge": "−1", "hydrogen_is": "H on metal", "metals_about_the_vacant_site_in_the_perfect_film": "Zn5", "atoms_within_4_Å_of_the_defect_or_described_below,_by_their_numbers_in_this_cell,_xyz_in_Å": "the vacant site: 0.98 -0.11 -0.80; H 149: 0.00 0.00 0.00; Zn 27: -0.89 0.62 -1.20; Zn 24: 0.37 0.67 1.48; Zn 39: 0.96 -1.27 -2.46; Zn 70: 1.79 0.90 -2.54; Zn 54: 1.69 -2.13 0.24; O 107: 0.71 -1.30 1.94; O 86: 0.26 2.11 -2.00; O 105: 0.67 -2.80 -1.29; O 116: -0.99 -0.32 -2.89; O 131: -2.61 1.17 -0.50; O 87: -1.15 1.57 2.26; Zn 49: 3.99 -0.07 -0.80; O 119: 1.54 2.27 1.26; Zn 12: 1.24 2.99 -0.57; O 113: 3.50 -1.47 0.49; Zn 59: -2.70 0.78 1.46; O 81: -2.57 -1.18 1.45; Zn 52: -1.09 -2.13 2.12; O 126: 3.63 1.42 -2.07; O 79: 2.20 -1.98 -3.87; Zn 65: -2.17 3.18 -0.43; O 83: -0.42 3.97 0.11", "about_this_form": ["In r²SCAN this form's highest filled level lies over the conduction edge or within 0.3 eV of it, so in a larger cell the band may take its electrons.", "The perfect film here is a lower form of the cell, to which the search for this defect led, though the drawn atoms are the first form's.", "Its H is bonded as at charge +1, and metals nearby trap the two further electrons. Except in Ga-rich films with no In, such forms nearly always lie over their site's form at +1 in HSE06, even with the Fermi level at the conduction edge."], "atoms": [{"line": "O 1s of atom 105", "is": "the most changed O within 4 Å", "neighbours_(and_how_many_O_each_metal_has)": "Zn at 1.94 Å (3 O), Zn at 1.96 Å (4 O), Zn at 2.01 Å (4 O), Zn at 2.03 Å (4 O)", "from_the_defect_Å": 2.75, "in_the_perfect_film": "Zn at 1.93 Å (4 O), Zn at 1.97 Å (4 O), Zn at 2.00 Å (4 O), Zn at 2.01 Å (5 O)", "moved_from_there_Å": 0.08, "initial-state_shift_in_r²SCAN_eV": 0.15, "of_which_the_change_from_the_perfect_film_eV": 0.28, "shift_with_the_hole_eV": {"r²SCAN": -0.08, "LAK": -0.1, "HSE06": -0.14}}, {"line": "Zn 2p of atom 27", "is": "the nearest metal to an H on metal", "neighbours": "O at 1.94, 1.94 and 2.05 Å; H at 1.62 Å; nearest metal Zn at 2.93 Å", "from_the_defect_Å": 1.62, "in_the_perfect_film": "O at 1.87, 1.98, 2.00 and 2.06 Å; nearest metal Zn at 2.80 Å", "moved_from_there_Å": 0.07, "initial-state_shift_in_r²SCAN_eV": 0.29, "of_which_the_change_from_the_perfect_film_eV": 0.11, "shift_with_the_hole_eV": {"r²SCAN": -0.15, "LAK": -0.22, "HSE06": -0.23}}, {"line": "Zn 2p of atom 39", "is": "a metal with a share of the trapped electrons", "neighbours": "O at 1.94, 2.01 and 2.22 Å; nearest metal Zn at 2.32 Å", "from_the_defect_Å": 2.02, "in_the_perfect_film": "O at 1.93, 1.94, 1.97 and 2.18 Å; nearest metal Zn at 2.65 Å", "moved_from_there_Å": 0.34, "s_electrons_gained_in_r²SCAN": 0.1, "initial-state_shift_in_r²SCAN_eV": 0.44, "of_which_the_change_from_the_perfect_film_eV": 0.03, "shift_with_the_hole_eV": {"r²SCAN": -0.53, "LAK": -0.63, "HSE06": -0.71}}, {"line": "Zn 2p of atom 70", "is": "a metal with a share of the trapped electrons", "neighbours": "O at 1.97, 2.02 and 2.02 Å; nearest metal Zn at 2.32 Å", "from_the_defect_Å": 2.17, "in_the_perfect_film": "O at 1.93, 1.97, 2.00 and 2.04 Å; nearest metal Zn at 2.65 Å", "moved_from_there_Å": 0.25, "s_electrons_gained_in_r²SCAN": 0.1, "initial-state_shift_in_r²SCAN_eV": 0.34, "of_which_the_change_from_the_perfect_film_eV": -0.07, "shift_with_the_hole_eV": {"r²SCAN": -0.61, "LAK": -0.72, "HSE06": -0.79}}], "other_atoms_within_4_Å": {"columns": "the atom (and its neighbours), its distance from the defect in Å, its initial-state shift in r²SCAN, and the change in that from the perfect film, in eV", "rows": ["Zn 24 (3 O and 1 H, was 4 O) 1.66 0.40 -0.13", "Zn 54 (4 O, was 5 O) 2.38 0.18 0.45", "O 107 (GaZn3) 2.44 0.34 -0.08", "O 86 (GaZn3) 2.63 0.22 0.05", "O 116 (Zn4) 2.88 0.04 -0.12", "O 131 (Zn4) 2.91 -0.27 -0.24", "O 87 (Zn3) 2.98 -0.55 -0.10", "Zn 49 (4 O) 3.01 -0.37 0.09", "O 119 (Zn4) 3.02 0.12 -0.06", "Zn 12 (4 O) 3.12 0.17 -0.08", "O 113 (Zn4) 3.15 -0.40 0.14", "Zn 59 (4 O) 3.16 -0.48 -0.02", "O 81 (GaZn2) 3.18 -0.24 0.02", "Zn 52 (4 O) 3.20 -0.13 0.00", "O 126 (Zn4) 3.32 -0.10 -0.19", "O 79 (Zn4) 3.80 -0.34 -0.24", "Zn 65 (4 O) 3.87 -0.50 0.00", "O 83 (Zn4) 3.99 -0.16 -0.05"]}, "initial-state_shifts_in_r²SCAN_of_the_cell's_77_O": {"mean_change_from_the_perfect_film_of_the_12_within_4_Å_eV": -0.05, "greatest_eV": {"here": 0.99, "at_the_same_sites_in_the_perfect_film": 1.01}, "number_over_+0.8_eV": {"here": 1, "at_the_same_sites_in_the_perfect_film": 1}}, "rough_addition_to_the_shifts_beside_the_defect_if_it_were_alone,_with_no_background_or_free_carriers,_as_a_point_charge_in_the_film's_calculated_static_permittivity_eV": -0.25, "mean_seconds_for_one_hole_on_16_vCPUs,_with_the_last_two_starting_from_r²SCAN's_orbitals": {"the start in PBEsol": 178, "r²SCAN": 198, "LAK": 227, "HSE06": 1823}, "run_times": ["r²SCAN ground state, with core levels and field gradients, in VASP, 2 runs (150 atoms): 428 to 1,046 s each on 16 vCPUs (AMD EPYC, Intel Xeon).", "single points with a core hole in r²SCAN, then LAK, then HSE06, in VASP, 4 runs (150 atoms): 2,017 to 2,752 s each on 16 vCPUs (AMD EPYC, Intel Xeon).", "LAK ground state, with core levels and field gradients, in VASP (150 atoms): 382 s on 16 vCPUs (Intel Xeon).", "HSE06 ground state, with core levels and field gradients, in VASP (150 atoms): 2,323 s on 16 vCPUs (AMD EPYC)."]}